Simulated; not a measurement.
{"formula": "HfSiAs", "space_group": "P4/nmm", "property": "orbital make-up of the electronic states", "method": {"name": "r²SCAN, with Löwdin's projections of the states", "program": "our DFT code", "known_error": "In our tests on 61 crystals, our DFT code and VASP agreed within 0.05 eV on a centre and 1 point on a share nine times in ten, but another choice of orbitals often changes a share by 10 to 60% of itself, and typically moves a centre by 0.1 eV, or by 0.3 for an early metal's d and 0.7 for a metal's p."}, "notes": ["Our DFT code projects the states on free atoms' orbitals, made orthogonal by Löwdin's method, and our own script averages over energy, so counts and shares are approximate.", "A shell's centre is the mean energy of the middle 80% of its filled states, over all its element's atoms, and its marks are the means around their 10% and 90% points. Its count includes its share of the bonds, so a formally empty shell has one too.", "Energies are from the Fermi level, and states are counted down to −17 eV. A shell may have gaps between its marks, so its centre is a mean and needn't be a level. Weight in a distant band can pull a mark far out, and the centre too.", "Densities of states are of both spins, and are converged to about 5%, except beside narrow peaks and in dips. Those at the Fermi level are averaged over about 0.1 eV, so beside a steep edge they take in its tail.", "The rest of the states lies in shells that aren't named, such as most elements' outer s, or in no orbital, as between the atoms. Most metals' empty p shells aren't projected on, so their neighbours' counts and shares take in part of that weight.", "These states are calculated without spin–orbit coupling, which would split Hf 5d."], "structure": {"origin_choice": 2, "cell": {"a": 3.585, "c": 8.246}, "sites": [["Hf", "2c", 0.25, 0.25, 0.2637], ["Si", "2a", 0.75, 0.25, 0], ["As", "2c", 0.25, 0.25, 0.616]], "relaxed_in": "r²SCAN", "starting_structure": "a calculated one, made by putting other elements into a structure from the Materials Project or the Crystallography Open Database and relaxing it with the learned potential PET-OMat"}, "values": {"filled_shells": {"Hf 5d": {"electrons_per_atom": 3.2, "centre_eV": null, "lower_mark_eV": null, "upper_mark_eV": -0.6}, "Si 3p": {"electrons_per_atom": 2.8, "centre_eV": null, "lower_mark_eV": null, "upper_mark_eV": -0.9}, "As 4s": {"electrons_per_atom": 1.6, "centre_eV": -10.74, "lower_mark_eV": -12.3, "upper_mark_eV": -7.3}, "As 4p": {"electrons_per_atom": 3.5, "centre_eV": -2.77, "lower_mark_eV": -5.4, "upper_mark_eV": -0.9}}, "states_at_the_fermi_level_per_eV_per_atom": 0.3, "mean_states_per_eV_per_atom_in_ranges_from_the_fermi_level": {"−1.5 to 0 eV": 0.56, "−0.3 to 0 eV": 0.33, "0 to 0.3 eV": 0.29, "0 to 1.5 eV": 0.23}, "shares_at_the_fermi_level_percent": {"Hf 5d": 42, "As 4p": 30, "Si 3p": 20, "As 4s": 2, "the rest": 7}, "states_at_the_fermi_level_per_eV_per_atom_of_its_element": {"Hf 5d": 0.38, "Si 3p": 0.18, "As 4s": 0.015, "As 4p": 0.27}}, "ground_state": {"method": "r²SCAN", "program": "our DFT code", "energy_above_hull_meV_per_atom": 21, "magnetic_order": "none"}, "notes_on_the_results": {"notes": ["Part of Hf 5d lies far down, among the s bands, which pull its lower mark down to −8.6 eV, and can pull its centre too, which comes out at −2.68 eV, so neither is given as a value.", "Part of Si 3p lies far down, among the s bands, which pull its lower mark down to −8.8 eV, and can pull its centre too, which comes out at −3.56 eV, so neither is given as a value.", "Within 1.5 eV of the Fermi level the density of states, per eV and atom and averaged over about 0.1 eV, is highest (0.99) at the lower end of that range. Within 1.5 eV of the Fermi level it is lowest (0.15) at +1.35 eV."]}, "run_times": {"this_property": ["Our DFT code, r²SCAN single point with density of states (6 atoms, 500 k-points, 2,592-point k-mesh for the density of states): 34 s on 4 vCPUs (AMD EPYC)."]}}